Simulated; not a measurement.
{"formula": "Sr2SiSe4", "space_group": "Ama2", "property": "effective masses", "method": {"name": "r²SCAN+rVV10 without spin–orbit coupling or phonons, as the bare bands' conductivity masses, averaged over each edge's carriers at 300 K", "program": "The DFT code and BoltzTraP2 26.3.1", "known_error": "In our tests against HSE06 with spin–orbit coupling, r²SCAN's mean masses were 8% off for the electrons of 12 semiconductors and 13% off for the holes of nine, which were mostly too light."}, "notes": ["A carrier's mass is the harmonic mean over directions.", "The distance to the next band is the least at one k-point, among the states within 0.1 eV of the edge.", "Coordinates of k are in the reciprocal axes of the conventional cell.", "The remaining notes are on the crystal's structure and ground state.", "The gap in r²SCAN+rVV10 is typically 20 to 30% too narrow, by our tests."], "structure": {"cell": {"a": 10.167, "b": 10.503, "c": 7.4}, "sites": [["Sr", "4a", 0, 0, 0], ["Sr", "4b", 0.25, 0.1908, 0.4417], ["Si", "4b", 0.25, 0.2733, 0.9589], ["Se", "4b", 0.25, 0.0815, 0.8123], ["Se", "4b", 0.25, 0.4267, 0.7387], ["Se", "8c", 0.0653, 0.2844, 0.1328]], "relaxed_in": "r²SCAN+rVV10", "starting_structure": "a calculated one, made by putting other elements into a structure from the Materials Project or the Crystallography Open Database and relaxing it with the learned potential PET-OMat"}, "values": {"electron_mass_mₑ": 0.54, "electron_masses_by_direction_mₑ": {"along c": 0.42, "along a": 0.56, "along b": 0.75}, "electron_density_of_states_mass_mₑ": 0.54, "effective_density_of_conduction_states_at_300_K_per_cm3": 9.8e+18, "conduction_bottom_at": "zone-boundary point k = (0, 1, 0)", "distance_to_the_next_conduction_band_eV": 0.55, "hole_mass_mₑ": 1.4, "hole_masses_by_direction_mₑ": {"along a": 1.1, "along b": 1.3, "along c": 2.3}, "hole_density_of_states_mass_mₑ": 1.4, "effective_density_of_valence_states_at_300_K_per_cm3": 4.2e+19, "valence_top_at": "zone-boundary point k = (0, 1, 0)", "distance_to_the_next_valence_band_eV": 0.09}, "ground_state": {"method": "r²SCAN+rVV10", "program": "dft", "energy_above_hull_meV_per_atom": 10, "magnetic_order": "none"}, "notes_on_the_results": {"notes": ["The remaining notes are on the crystal's structure and ground state.", "The crystal lies 10 meV per atom above another structure of this formula, one from our own calculations in space group P2_1."]}, "run_times": {"this_property": ["r²SCAN+rVV10 single point with band energies, 6 runs (14 atoms, 32 k-points): from 12 s (bands at 32 k-points) to 45 s (bands at 320 k-points) on 16 vCPUs (AMD EPYC), summing to 3.0 min.", "BoltzTraP2, band interpolation and Boltzmann transport (14 atoms, 6 bands, 376 irreducible k-points): 9 s on 4 vCPUs (AMD EPYC).", "Together these used 49 vCPU-minutes."]}}